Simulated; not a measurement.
{"formula": "La2Pd3AgGe4", "space_group": "P-4m2", "property": "orbital make-up of the electronic states", "method": {"name": "r²SCAN, with Löwdin's projections of the states", "program": "our DFT code", "known_error": "In our tests on 61 crystals, our DFT code and VASP agreed within 0.05 eV on a centre and 1 point on a share nine times in ten, but another choice of orbitals often changes a share by 10 to 60% of itself, and typically moves a centre by 0.1 eV, or by 0.3 for an early metal's d and 0.7 for a metal's p."}, "notes": ["Our DFT code projects the states on free atoms' orbitals, made orthogonal by Löwdin's method, and our own script averages over energy, so counts and shares are approximate.", "A shell's centre is the mean energy of the middle 80% of its filled states, over all its element's atoms, and its marks are the means around their 10% and 90% points. Its count includes its share of the bonds, so a formally empty shell has one too.", "Energies are from the Fermi level, and states are counted down to −12 eV, or −17 for La 5d, Ge 4s and Ge 4p. A shell may have gaps between its marks, so its centre is a mean and needn't be a level. Weight in a distant band can pull a mark far out, and the centre too.", "Densities of states are of both spins, and are converged to about 5%, except beside narrow peaks and in dips. Those at the Fermi level are averaged over about 0.1 eV, so beside a steep edge they take in its tail.", "The rest of the states lies in shells that aren't named, such as most elements' outer s, or in no orbital, as between the atoms. Most metals' empty p shells aren't projected on, so their neighbours' counts and shares take in part of that weight.", "The d shell of La is wide enough to take in part of the neighbours' states, so its weight in the filled states and at the Fermi level can be too high.", "The f shell of La is empty in the free atom, so its count is mixed in from other states, and its weight in the filled states and at the Fermi level depends much on the projection."], "structure": {"cell": {"a": 4.395, "c": 10.265}, "sites": [["La", "2g", 0, 0.5, 0.2542], ["Pd", "1a", 0, 0, 0], ["Pd", "2g", 0, 0.5, 0.6205], ["Ag", "1b", 0.5, 0.5, 0], ["Ge", "1c", 0.5, 0.5, 0.5], ["Ge", "1d", 0, 0, 0.5], ["Ge", "2g", 0, 0.5, 0.8628]], "relaxed_in": "r²SCAN", "starting_structure": "a calculated one from the Alexandria database"}, "values": {"filled_shells": {"La 5d": {"electrons_per_atom": 2.1, "centre_eV": -2.4, "lower_mark_eV": -7.7, "upper_mark_eV": -0.3}, "La 4f": {"electrons_per_atom": 0.2, "centre_eV": -1.81, "lower_mark_eV": -5.4, "upper_mark_eV": -0.2}, "Pd 4d": {"electrons_per_atom": 9.2, "centre_eV": -3.58, "lower_mark_eV": -5.2, "upper_mark_eV": -1.9}, "Ag 4d": {"electrons_per_atom": 9.7, "centre_eV": -5.26, "lower_mark_eV": -5.8, "upper_mark_eV": -3.8}, "Ge 4s": {"electrons_per_atom": 1.4, "centre_eV": -8.69, "lower_mark_eV": -10.2, "upper_mark_eV": -2.8}, "Ge 4p": {"electrons_per_atom": 2.8, "centre_eV": -2.95, "lower_mark_eV": -5.7, "upper_mark_eV": -0.5}}, "states_at_the_fermi_level_per_eV_per_atom": 0.43, "mean_states_per_eV_per_atom_in_ranges_from_the_fermi_level": {"−1.5 to 0 eV": 0.59, "−0.3 to 0 eV": 0.51, "0 to 0.3 eV": 0.4, "0 to 1.5 eV": 0.35}, "shares_at_the_fermi_level_percent": {"Ge 4p": 38, "La 5d": 27, "Pd 4d": 17, "Ge 4s": 5, "La 4f": 4, "Ag 4d": 2, "the rest": 6}, "states_at_the_fermi_level_per_eV_per_atom_of_its_element": {"La 5d": 0.57, "La 4f": 0.095, "Pd 4d": 0.25, "Ag 4d": 0.09, "Ge 4s": 0.054, "Ge 4p": 0.41}}, "ground_state": {"method": "r²SCAN", "program": "our DFT code", "energy_above_hull_meV_per_atom": 17, "magnetic_order": "none"}, "notes_on_the_results": {"notes": ["Within 1.5 eV of the Fermi level the density of states, per eV and atom and averaged over about 0.1 eV, is highest (0.77) at −1.05 eV. Within 1.5 eV of the Fermi level it is lowest (0.26) at +1.15 eV."]}, "run_times": {"this_property": ["Our DFT code, r²SCAN single point with density of states (10 atoms, 256 k-points, 1,575-point k-mesh for the density of states): 34 s on 16 vCPUs (AMD EPYC)."]}}